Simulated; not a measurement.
{"material": "LaPt₂ on 6H-SiC(0001)", "family": "contacts to silicon carbide", "design": {"semiconductor": "6H-SiC", "face": "(0001)", "contact": "LaPt2"}, "name": "LaPt₂ on 6H-SiC(0001)", "semiconductor": "6H-SiC", "semiconductor_face": "(0001)", "contact": "LaPt2", "contact_structure": "relaxed from COD 1523578", "contact_space_group": "Fd-3m", "spin": "none, so any magnetic order is left out", "terminating_element": null, "segregated_element": null, "method": "Periodic cells of alternating semiconductor and contact, each with two interfaces and its own orientation of the contact, which takes the strain. The learned potential PET-MAD chose each cell's endings and arrangement. Our DFT code then relaxed all but the semiconductor's middle in r²SCAN (PAW, 480 eV). A barrier joins r²SCAN's Fermi level to the bulk's HSE06 band edges through the electrostatic potential in that middle, with spin–orbit coupling in the valence edge. It is the named face's, and the interface energy is the mean of that face's and the opposite one's. The interface energy is against the bulk semiconductor and the strained contact, whose strain energy is the learned potential's, at the chemical potentials given, and against the pure element for any added atoms. A relaxation has settled once its forces are under 0.12 eV/Å and the next step promises under 0.03 eV, or once they are under 0.35 eV/Å and two steps have gained under 0.03 eV.", "check_against_measurements": {"summary": "This method failed its comparison with measurements on such contacts. Against 8 published barriers of cleanly laid or reacted contacts on bare 6H-SiC, it was 0.39 eV off (root mean square), and 0.18 eV too high on average. Seven more, on oxygen-covered 3C-SiC, were 0.71 eV too low. Over all 15, the difference between two contacts was 0.51 eV off, which is worse than the 0.41 eV of predicting none, and had the right sign in only 12 of 23 pairs that differ by 0.2 eV or more. Most compounds, and interface energies, are unchecked. The calculated gaps are 0.11 to 0.14 eV under the measured ones in Hara's thesis (Kyoto University). So these values are this method's, and aren't known to be a real contact's.", "properties": {}}, "notes": ["with one cell, the barrier is that of the arrangement found, and another search could give a different one", "on this polar face the barrier is rough, as the potential's slope in the semiconductor's middle is followed in a straight line to the face", "every interface is clean and at 0 K; the search lets the outer 3 to 4 Å of each crystal mix, which for a reactive metal can take up most or all of the contact, as that may be only 11 Å thick", "the search is short and can miss the lowest arrangement, and the barriers have no image lowering or band bending", "the k-mesh is shifted to leave out the zone's centre, so states at a band's very edge aren't sampled; a negative barrier means that the Fermi level lies in the band, and its size is rough", "VASP supplied the band edges' small steps from the k-mesh to the true extrema, and the spin–orbit shift", "the search could add or remove outer atoms, so the element that meets the contact needn't be the one that usually ends this face"], "electron_barrier_eV": 1.55, "hole_barrier_eV": 1.36, "hse06_band_gap_eV": 2.91, "interface_energy_J_per_m2": 1.12, "values_are": "means over the cells", "cells_without_a_result": 0, "barrier_standard_error_eV": 0.27, "barrier_standard_error_is": "from the 0.27 eV by which such a contact's cells usually scatter", "chemical_potentials_against_the_elements_eV": {"Si": -0.36, "C": -0.36, "La": -1.74, "Pt": -0.87}, "cells": [{"contact_face": "(111)", "contact_strains_percent": [-3.6, -3.6], "area_angstrom2": 24.6, "formula": "C24La6Pt14Si27", "electron_barrier_eV": 1.55, "hole_barrier_eV": 1.36, "interface_energy_J_per_m2": 1.12, "rough_electron_barrier_at_the_opposite_face_eV": 0.61, "k_mesh": [6, 6, 1], "largest_force_eV_per_angstrom": 0.063, "relaxation_settled": true, "thickest_mixed_layer_angstrom": 0.0, "contact_atoms": 20, "contact_atoms_over_3.6_angstrom_from_the_semiconductors": 14, "structure_from_the_learned_potential": {"lattice_angstrom": [[0.0, 5.329, 0.0], [-4.615, -2.664, 0.0], [1.582, -0.815, 38.359]], "species": ["La", "Pt", "La", "Pt", "Pt", "Si", "Si", "Si", "C", "C", "C", "Si", "Si", "Si", "C", "C", "C", "Si", "Si", "Si", "C", "C", "C", "Si", "Si", "Si", "C", "C", "C", "Si", "Si", "Si", "C", "C", "C", "Si", "Si", "Si", "C", "C", "C", "Si", "Si", "Si", "C", "C", "C", "Si", "Si", "Si", "C", "C", "C", "Si", "Si", "Si", "Pt", "Pt", "Pt", "La", "Pt", "La", "Pt", "Pt", "Pt", "La", "Pt", "La", "Pt", "Pt", "Pt"], "cartesian_positions_angstrom": [[-3.106, 3.505, -14.442], [-1.584, 0.826, -13.915], [-0.011, 3.541, -12.398], [-3.07, 3.544, -11.128], [-1.542, 0.897, -11.199], [-4.628, -0.705, -9.736], [-1.356, 4.37, -9.739], [-3.244, 1.655, -9.735], [-4.618, -0.883, -7.869], [-3.082, 1.769, -7.87], [-1.531, 4.44, -7.872], [-1.543, 2.663, -7.235], [-3.074, -0.005, -7.232], [-4.614, -2.662, -7.231], [-3.076, -0.002, -5.348], [-0.0, 0.002, -5.347], [-1.542, 2.664, -5.35], [-0.002, 1.777, -4.712], [-1.538, 4.44, -4.712], [-3.077, 1.775, -4.712], [0.0, 1.776, -2.831], [-1.538, 4.441, -2.831], [-3.077, 1.776, -2.831], [-1.538, 0.888, -2.204], [-3.077, -1.776, -2.204], [0.0, 3.553, -2.204], [-1.538, 0.888, -0.317], [-3.077, -1.776, -0.317], [0.0, 3.553, -0.317], [-3.077, 0.0, 0.314], [0.0, 0.0, 0.314], [-1.538, 2.664, 0.314], [-3.077, 0.0, 2.206], [0.0, 0.0, 2.206], [-1.538, 2.664, 2.206], [-1.538, 0.888, 2.831], [-3.077, -1.776, 2.831], [0.0, 3.553, 2.831], [-1.535, 0.89, 4.72], [-3.078, -1.778, 4.72], [-0.002, 3.556, 4.719], [0.005, 1.782, 5.35], [-1.545, 4.444, 5.349], [-3.075, 1.771, 5.349], [-4.607, -0.879, 7.238], [-1.55, -0.883, 7.238], [-3.074, 1.767, 7.238], [-4.615, 2.666, 7.84], [-1.538, 2.666, 7.858], [-3.078, 0.001, 7.91], [-4.616, 2.667, 9.697], [-1.539, 2.667, 9.738], [-3.079, 0.002, 9.879], [-1.484, 4.433, 10.418], [-3.095, 1.832, 10.419], [-0.037, 1.736, 10.421], [-3.063, 2.514, 12.688], [-0.912, 4.072, 12.69], [-0.641, 1.432, 12.693], [-3.079, 0.008, 14.063], [-1.54, 2.672, 15.143], [-4.614, 2.673, 15.733], [-4.607, 0.007, 17.458], [-2.305, 1.334, 17.458], [-2.307, 4.006, 17.463], [-4.616, 2.673, 19.165], [-3.077, 0.01, 19.793], [-1.538, 2.675, 20.456], [-1.534, 0.012, 22.131], [-3.836, -1.32, 22.133], [-3.837, 1.339, 22.139]]}, "structure_relaxed_in_r2scan": {"lattice_angstrom": [[0.0, 5.329, 0.0], [-4.615, -2.664, 0.0], [1.576, -0.839, 38.306]], "species": ["La", "Pt", "La", "Pt", "Pt", "Si", "Si", "Si", "C", "C", "C", "Si", "Si", "Si", "C", "C", "C", "Si", "Si", "Si", "C", "C", "C", "Si", "Si", "Si", "C", "C", "C", "Si", "Si", "Si", "C", "C", "C", "Si", "Si", "Si", "C", "C", "C", "Si", "Si", "Si", "C", "C", "C", "Si", "Si", "Si", "C", "C", "C", "Si", "Si", "Si", "Pt", "Pt", "Pt", "La", "Pt", "La", "Pt", "Pt", "Pt", "La", "Pt", "La", "Pt", "Pt", "Pt"], "cartesian_positions_angstrom": [[-3.102, 3.532, -14.465], [-1.567, 0.867, -13.865], [-0.01, 3.544, -12.497], [-3.063, 3.544, -11.13], [-1.546, 0.897, -11.194], [-4.622, -0.72, -9.744], [-1.364, 4.383, -9.743], [-3.246, 1.653, -9.742], [-4.619, -0.885, -7.867], [-3.085, 1.762, -7.867], [-1.529, 4.435, -7.866], [-1.544, 2.657, -7.239], [-3.074, -0.008, -7.236], [-4.614, -2.665, -7.235], [-3.076, -0.005, -5.344], [-0.001, -0.002, -5.344], [-1.542, 2.661, -5.346], [-0.002, 1.773, -4.716], [-1.54, 4.438, -4.716], [-3.078, 1.774, -4.716], [0.0, 1.776, -2.831], [-1.538, 4.441, -2.831], [-3.077, 1.776, -2.831], [-1.538, 0.888, -2.204], [-3.077, -1.776, -2.204], [0.0, 3.553, -2.204], [-1.538, 0.888, -0.317], [-3.077, -1.776, -0.317], [0.0, 3.553, -0.317], [-3.077, 0.0, 0.314], [0.0, 0.0, 0.314], [-1.538, 2.664, 0.314], [-3.077, 0.0, 2.206], [0.0, 0.0, 2.206], [-1.538, 2.664, 2.206], [-1.538, 0.888, 2.831], [-3.077, -1.776, 2.831], [0.0, 3.553, 2.831], [-1.536, 0.889, 4.714], [-3.077, -1.779, 4.714], [-0.002, 3.554, 4.714], [0.004, 1.78, 5.346], [-1.544, 4.442, 5.347], [-3.075, 1.77, 5.347], [-4.608, -0.882, 7.228], [-1.547, -0.886, 7.23], [-3.074, 1.767, 7.229], [-4.615, 2.664, 7.84], [-1.538, 2.664, 7.856], [-3.077, -0.0, 7.905], [-4.616, 2.663, 9.695], [-1.539, 2.663, 9.733], [-3.078, -0.001, 9.866], [-1.486, 4.432, 10.415], [-3.096, 1.826, 10.418], [-0.035, 1.732, 10.416], [-3.058, 2.503, 12.7], [-0.933, 4.075, 12.699], [-0.633, 1.444, 12.704], [-3.079, 0.016, 14.121], [-1.531, 2.678, 15.164], [-4.604, 2.683, 15.712], [-4.604, 0.002, 17.47], [-2.313, 1.352, 17.474], [-2.293, 4.022, 17.469], [-4.613, 2.678, 19.153], [-3.074, 0.008, 19.799], [-1.54, 2.668, 20.432], [-1.54, 0.016, 22.13], [-3.839, -1.317, 22.132], [-3.843, 1.341, 22.129]]}}], "notes_on_the_results": {"notes": ["the chemical potentials given are in the middle of the range that the two crystals allow; the search could add or remove atoms at those, as if from a reservoir, and the interface energy includes what that gained; had the two crystals been their only source, with pure elements left over, the same cells would give about 2.0 J/m², or less if those elements reacted in turn"]}, "run_times": ["structure search with the learned potential PET-MAD (71 atoms): 367 s on 16 vCPUs (AMD EPYC).", "r²SCAN relaxation in our DFT code (71 atoms): 58 s on 16 vCPUs (AMD EPYC).", "r²SCAN single point in our DFT code (71 atoms): 104 s on 16 vCPUs (AMD EPYC)."]}